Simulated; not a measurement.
{"formula": "C11H13N5O4", "space_group": "P2_1", "property": "orbital make-up of the electronic states", "method": {"name": "r²SCAN+rVV10, with Löwdin's projections of the states", "program": "our DFT code", "known_error": "In our tests on 61 crystals, our DFT code and VASP agreed within 0.05 eV on a centre and 1 point on a share nine times in ten, but another choice of orbitals often changes a share by 10 to 60% of itself, and typically moves a centre by 0.1 eV, or by 0.3 for an early metal's d and 0.7 for a metal's p."}, "notes": ["Our DFT code projects the states on free atoms' orbitals, made orthogonal by Löwdin's method, and our own script averages over energy, so counts and shares are approximate.", "A shell's centre is the mean energy of the middle 80% of its filled states, over all its element's atoms, and its marks are the means around their 10% and 90% points. Its count includes its share of the bonds, so a formally empty shell has one too.", "Energies are from the valence-band top, and states are counted down to −12 eV. A shell may have gaps between its marks, so its centre is a mean and needn't be a level. Weight in a distant band can pull a mark far out, and the centre too.", "The shares of the highest filled and the lowest empty state are means over any states that are degenerate with them. Those within 0.3 eV can differ, since a flatter band nearby can outweigh that state.", "The rest of the states lies in shells that aren't named, such as most elements' outer s, or in no orbital, as between the atoms.", "The remaining notes are on the crystal's structure and ground state.", "In a crystal of molecules, the gap in r²SCAN+rVV10 was typically 35 to 45% narrower than by G₀W₀ in our tests."], "caution": "Some of these results are doubtful; see the notes after them.", "values": {"filled_shells": {"C 2p": {"electrons_per_atom": 2.4, "centre_eV": -5.67, "lower_mark_eV": -9.7, "upper_mark_eV": -1.4}, "H 1s": {"electrons_per_atom": 0.6, "centre_eV": -6.1, "lower_mark_eV": -10.2, "upper_mark_eV": -2.1}, "O 2p": {"electrons_per_atom": 4.6, "centre_eV": -3.88, "lower_mark_eV": -8.5, "upper_mark_eV": -0.9}, "N 2p": {"electrons_per_atom": 3.6, "centre_eV": -4.5, "lower_mark_eV": -9.9, "upper_mark_eV": -0.8}}, "shares_within_0.3_eV_of_the_valence_band_top_percent": {"N 2p": 53, "C 2p": 44, "O 2p": 1, "the rest": 1}, "shares_within_0.3_eV_of_the_conduction_band_bottom_percent": {"C 2p": 64, "N 2p": 28, "H 1s": 1, "O 2p": 1, "the rest": 6}, "shares_of_the_highest_filled_state_percent": {"N 2p": 52, "C 2p": 46, "O 2p": 1, "the rest": 1}, "shares_of_the_lowest_empty_state_percent": {"C 2p": 63, "N 2p": 29, "H 1s": 1, "the rest": 7}}, "structure": {"cell": {"a": 5.221, "b": 9.873, "c": 11.248, "beta": 93.48}, "sites": [["C", "2a", 0.0095, 0, 0.3702], ["C", "2a", 0.0273, 0.1468, 0.4059], ["C", "2a", 0.0459, 0.9911, 0.0201], ["C", "2a", 0.0783, 0.372, 0.7999], ["C", "2a", 0.1825, 0.8243, 0.2548], ["C", "2a", 0.1877, 0.2419, 0.7479], ["C", "2a", 0.2297, 0.4269, 0.1138], ["C", "2a", 0.2669, 0.9338, 0.3443], ["C", "2a", 0.2864, 0.3557, 0.0116], ["C", "2a", 0.3839, 0.4009, 0.2185], ["C", "2a", 0.3968, 0.7455, 0.8929], ["H", "2a", 0.0862, 0.441, 0.5624], ["H", "2a", 0.1259, 0.2034, 0.3382], ["H", "2a", 0.14, 0.1559, 0.4907], ["H", "2a", 0.2048, 0.0405, 0.0687], ["H", "2a", 0.2412, 0.1631, 0.8123], ["H", "2a", 0.2249, 0.5441, 0.3205], ["H", "2a", 0.2907, 0.7352, 0.6596], ["H", "2a", 0.243, 0.6716, 0.8912], ["H", "2a", 0.3219, 0.7896, 0.1931], ["H", "2a", 0.3078, 0.8106, 0.4819], ["H", "2a", 0.3322, 0.2597, 0.6837], ["H", "2a", 0.389, 1.0074, 0.3015], ["H", "2a", 0.4603, 0.445, 0.3962], ["O", "2a", 0.0608, 0.7123, 0.3133], ["O", "2a", 0.1403, 0.4936, 0.7413], ["O", "2a", 0.2202, 0.7012, 0.5806], ["O", "2a", 0.407, 0.884, 0.4452], ["N", "2a", 0.0225, 0.5113, 0.092], ["N", "2a", 0.1054, 0.3981, 0.9253], ["N", "2a", 0.351, 0.4654, 0.3205], ["N", "2a", 0.4332, 0.8044, 0.788], ["N", "2a", 0.4756, 0.2654, 1.0025]], "relaxed_in": "r²SCAN+rVV10", "starting_structure": "a measured one from the Crystallography Open Database"}, "ground_state": {"method": "r²SCAN+rVV10", "program": "our DFT code", "energy_above_hull_meV_per_atom": 263, "magnetic_order": "none"}, "notes_on_the_results": {"notes": ["What a shell has below the lowest energy that is counted, as in the 2s bands of N, O and F, is left out, so its count can be short. That limit may run through a band here, so the marks and centres of H 1s may depend on it.", "The remaining notes are on the crystal's structure and ground state.", "Its volume ends 5% smaller than in the measured structure from which it began. The calculation leaves out thermal and zero-point expansion."]}, "run_times": {"this_property": ["Our DFT code, r²SCAN+rVV10 single point with density of states (66 atoms, 45 k-points, 330-point k-mesh for the density of states): 3.5 min on 16 vCPUs (AMD EPYC)."]}}